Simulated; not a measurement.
{"fragment": "CH3CH2CH", "formula": "C3H6", "face": "β-Mo₂N(001)", "about": "Part of a network of reactions for the thermal atomic layer deposition of Mo2N on itself. The slab was cut from the crystal at rev-vdW-DF2's lattice (a = 4.244, c = 7.987 Å), and is 10.3 Å thick, with its lowest 67% of atoms held and Mo and N outermost. In rev-vdW-DF2 it had the lowest surface energy of 12 endings with the film's own formula, of 8 low-index faces that aren't polar, each in its smallest cell. In rev-vdW-DF2's tests of this slab with Cl, CO and an adatom, a finer k-mesh than the energies' moved an energy of adsorption by up to 0.03 eV (1.3%), a wider cell (where the site was the same) by 0.01 eV (0.4%), and more held layers by 0.01 eV (0.6%), where the percentages are of those energies' mean size. In rev-vdW-DF2 3.5% of the bulk crystal's phonon modes are imaginary, down to 125i cm⁻¹, so it may distort, though this slab didn't. By that functional's static energies this ending would take up more N wherever the film is stable, so a lone fragment here binds to a face that would probably be partly covered. Vibrations are taken on a rigid slab, so by the reduced mass the stretch of a bond to one of its N, other than H's, can be a quarter or more too low. The film is taken to be this form of the crystal, though it may grow in another, or be amorphous.", "method": "Plane-wave PAW DFT. rev-vdW-DF2 made the structures and vibrations, from starts that learned potentials proposed, and r²SCAN+rVV10, optB88-vdW and RPBE are single points on those structures. optB88-vdW is close kin to rev-vdW-DF2, so their agreement shows little, and RPBE has no dispersion, so it binds large fragments too weakly. A star marks what is adsorbed. Each fragment is alone in its cell on a clean face, where a film that grows is crowded and rough. Energies are electronic, with no zero-point energy unless they say so. The slab is Mo72N36, with its lowest 72 atoms held, in a cell of 1.08 nm² by 27.5 Å, with a dipole correction. Its k-mesh is 2×2 shifted for structures and 3×3 shifted for energies, which are extrapolated from a Gaussian smearing of 0.2 eV. Each energy had a search for lower electronic states. rev-vdW-DF2's also tested for a magnet, and the other methods have spin only where it found one. Free molecules and solids were relaxed in rev-vdW-DF2 too, in cells and meshes of their own, and each method has one cutoff for them and the slab. Atoms count as bonded within 1.22 times the sum of their covalent radii plus 0.1 Å, and hollows of different stacking aren't told apart. Wavenumbers are with the slab held still, so by the reduced mass the stretch of a bond to one of its atoms is too low, by up to about half where that atom is much the lighter.", "search": "The learned potential PET-MAD relaxed 112 starts, which were made by docking it at random sites. It then tried 64 changes to the lowest. Another learned potential relaxed 144 more starts. DFT relaxed 5 of the proposed structures.", "known_errors": ["Against 9 binding energies of H, O and small molecules on Ru, Rh and Ir, derived from measurements, the mean absolute error was 0.33 eV (29% of the mean size) in rev-vdW-DF2, 0.49 (43%) in r²SCAN+rVV10, 0.33 (29%) in optB88-vdW and 0.29 (25%) in RPBE. In rev-vdW-DF2, all of them were too strong. RPBE's error is mostly that of NH₃ and two alkanes, which it binds too weakly or not at all. In rev-vdW-DF2, 7 differences between them of over 0.2 eV (0.61 on average) were 25% off, and 100% had the right sign. So rev-vdW-DF2 missed our pass mark (0.2 eV and 25%, with differences under 50% off and 85% right in sign). Trends between faces are barely tested. No measured case had a halogen, a precursor or a large ligand, or was on Mo or a compound.", "A random 75 early fragments were searched again, about three times as hard and from another seed. In rev-vdW-DF2 that found a state over 0.1 eV lower (3% of a mean formation energy) in 6 of them, by at most 0.8 eV. The larger ones among them had had about 50 to 65 starts on PET-MAD, where later ones have 112."], "formation_energy_eV": {"reaction": "3 CH4(g) → CH3CH2CH* + 3 H2(g)", "rev-vdW-DF2": 1.56, "r²SCAN+rVV10": 1.75, "optB88-vdW": 1.63, "RPBE": 2.82, "range": "1.26 eV, 65% of their mean size (0.19 eV without RPBE)", "signs": "agree"}, "in_rev-vdW-DF2": {"bonded": "C to 4 Mo; H to 1 Mo (×2)", "bonds_to_the_slab_Å": {"C1–Mo(s)": [2.27, 2.29, 2.3, 2.46], "H2–Mo(s)": [1.94], "H4–Mo(s)": [2.13]}, "own_bonds_Å": {"C1–H2": 1.23, "C1–C3": 1.53, "C3–H4": 1.15, "C3–H5": 1.11, "C3–C6": 1.53, "C6–H7": 1.1, "C6–H8": 1.1, "C6–H9": 1.1}, "bader_charge_e": -0.8, "bader_charges_e": {"C1": -0.72, "H2": -0.08, "C3": 0.04, "H4": -0.07, "H5": 0.01, "C6": 0.02, "H7": 0.0, "H8": -0.01, "H9": 0.01}, "work_function_eV": {"clean": 4.15, "with_it": 3.77}, "d_band_centre_of_the_bonded_atoms_when_clean_eV": -0.3, "largest_move_of_a_slab_atom_Å": 0.16, "wavenumbers_cm-1": "87 99 182 209 237 293 362 483 712 744 875 1012 1024 1040 1224 1273 1350 1365 1426 1436 1455 1756 2478 2903 2923 2988 3005", "poses_and_their_eV_above_it_on_the_structures_mesh": [["C to 4 Mo; H to 1 Mo (×2)", 0.0], ["C to 3 Mo; C to 1 Mo; H to 1 Mo", 0.14], ["C to 2 Mo; C to 1 Mo; H to 1 Mo", 0.19], ["C to 3 Mo", 0.29]], "structure_Å": "C1 0.00 0.00 0.93; H2 -0.78 -0.78 1.47; C3 0.65 0.66 2.15; H4 1.44 1.43 1.84; H5 -0.07 1.29 2.71; C6 1.36 -0.31 3.10; H7 1.81 0.22 3.96; H8 2.15 -0.87 2.58; H9 0.63 -1.04 3.49; Mo(s) 1.52 1.50 -0.29; Mo(s) -1.36 -1.36 -0.28; Mo(s) -1.32 1.44 -0.25; Mo(s) 1.44 -1.34 -0.25"}, "run_times": ["a search for a fragment's poses with the learned potential PET-MAD (117 atoms): 661 s on 16 vCPUs (AMD EPYC).", "relaxations with a learned potential, and not DFT (117 atoms): 25 s on one shared H100.", "rev-vdW-DF2 relaxation of a slab, 6 runs (108 to 117 atoms): 56 to 311 s each on 16 vCPUs (AMD EPYC, Intel Xeon).", "rev-vdW-DF2 single point on a slab, with a search for lower electronic states, 3 runs (108 to 117 atoms): 31 to 1,579 s each on 16 vCPUs (AMD EPYC, Intel Xeon).", "r²SCAN+rVV10 single point on a slab, with a search for lower electronic states, 2 runs (108 to 117 atoms): 227 to 908 s each on 16 vCPUs (AMD EPYC, Intel Xeon).", "optB88-vdW single point on a slab, with a search for lower electronic states, 2 runs (108 to 117 atoms): 95 to 101 s each on 16 vCPUs (AMD EPYC, Intel Xeon).", "RPBE single point on a slab, with a search for lower electronic states, 2 runs (108 to 117 atoms): 97 to 122 s each on 16 vCPUs (AMD EPYC, Intel Xeon).", "rev-vdW-DF2 force constants of an adsorbate by finite differences in the DFT code, 2 runs (117 atoms): 528 to 1,143 s each on 16 vCPUs (AMD EPYC)."]}